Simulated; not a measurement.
{"formula": "NaZnPO4", "space_group": "P2_1/c", "property": "point defect", "of": {"defect": "Pm on Na's site"}, "method": {"name": "HSE06 supercell at one k-point, with the atoms held where r²SCAN left them after a search in PBEsol, and corrected for its size, with the 4f electrons of Pm held in the core, as many as Pm³⁺ has", "program": "VASP 6.6.1, with our DFT code for the band gap and the permittivities, and pydefect 0.10.1 for the correction", "known_error": "This sort of defect wasn't checked systematically, but donors' levels deeper than 0.1 eV were 0.3 eV from measured ones on average, and anion vacancies' 0.5 eV; any level at which the 4f shell of Pm gains or loses an electron is missing, and so is any charge that needs one."}, "notes": ["Charges from +2 to 0 were calculated, in a supercell of 112 atoms whose images lie 12.4 Å apart. There, at one mean-value k-point, away from Γ, VASP relaxed twelve defect structures with PBEsol, and then, with r²SCAN, the best at each charge that the defect held. A relaxation stops, often at its first step in the second functional, once it is predicted to gain under 4 meV more in the first or 8 meV in the second, and that gain is counted. One that runs out of steps may have up to 50 meV left. The size correction (after Kumagai and Oba) uses a static permittivity of 4.7 to 5.8 by axis.", "Only the nearest neighbours are listed, so longer bonds may be left out.", "The remaining notes are on the crystal's structure and ground state.", "The gap in r²SCAN is typically 20 to 30% too narrow, by our tests."], "caution": "Some of these results are doubtful; see the notes after them.", "structure": {"cell": {"a": 5.201, "b": 9.957, "c": 8.991, "beta": 124.95}, "sites": [["Na", "4e", 0.2007, 0.1164, 0.4841], ["Zn", "4e", 0.3019, 0.6699, 0.5068], ["P", "4e", 0.4202, 0.0983, 0.2195], ["O", "4e", 0.1126, 0.1265, 0.202], ["O", "4e", 0.3055, 0.6441, 0.087], ["O", "4e", 0.4164, 0.1745, 0.0701], ["O", "4e", 0.4724, 0.553, 0.714]], "relaxed_in": "r²SCAN", "starting_structure": "a calculated one from the Materials Project"}, "values": {"host_band_gap_eV": 5.87, "stable_charges": [2, 0], "further_charges_may_be_stable": true, "transition_levels": [{"charges": "+2/0", "above_valence_band_eV": 4.58, "below_conduction_band_eV": 1.29}]}, "ground_state": {"method": "r²SCAN", "program": "our DFT code", "energy_above_hull_meV_per_atom": 0, "magnetic_order": "none"}, "notes_on_the_results": {"notes": ["VASP then ran HSE06 on three of the defect's structures and on the perfect cell, with the atoms held. Those are the states that were stable in r²SCAN or might become so, and the hybrid hasn't tested any other charge. The valence-band top is the perfect cell's highest level, moved by r²SCAN's step from its k-point to the true top, and the gap of 5.9 eV is HSE06's by our DFT code.", "As the Fermi level rises through the gap, the defect's charge goes from +2 to 0. (+2/0) lies 4.58 eV above the valence-band top and 1.29 eV below the conduction-band bottom. It takes more than one electron at once, but there the charge +1 lies 0.08 eV higher, so near that a negative U isn't shown. No negative state was found to be stable in the gap.", "Counting from the valence-band top, the study from r²SCAN's energies, in the same gap, has (+2/0) at 4.45 eV.", "At a charge of +2, it has 6 O at 2.28 to 2.62 Å, where Na had 5 O at 2.28 to 2.70 Å. At a charge of 0, it has 6 O at 2.32 to 2.87 Å, where Na had 5 O at 2.28 to 2.70 Å, and lies 0.5 Å off the site, and 2 O atoms have moved 1.0 to 1.2 Å off their sites.", "The 4f electrons of Pm are held in the core, so any band edge, level or trapping that they would bring is left out. No run was made at a negative charge, since the search stops where PBEsol shows no level of the defect's own for more electrons, so such a state isn't ruled out.", "HSE06 often makes so wide a gap too narrow, by a few tenths of an eV or, in the widest, by over 2 eV, so levels may lie further from one edge or both than is given, and one just inside the true gap may be missed.", "Another form of this crystal is 1 meV per atom lower, so this one may be unstable to a distortion that this supercell can't hold."]}, "run_times": {"this_property": ["Our DFT code, r²SCAN single point (28 atoms, 24 k-points): 13 s on 4 vCPUs (AMD EPYC).", "Our DFT code, HSE06 single point with band energies (28 atoms, 12 k-points, bands at 2 k-points): 97 s on 16 vCPUs (AMD EPYC).", "Our DFT code, r²SCAN single point with band energies (28 atoms, 72 k-points, bands at 4 k-points): 10 s on 16 vCPUs (AMD EPYC).", "Our DFT code, r²SCAN DFPT Γ-point phonons, permittivity and Born charges with their ground state (28 atoms, 24 k-points, further k-points of its own for the field's response): 45 s on 16 vCPUs (AMD EPYC).", "pydefect, finite-size charge corrections, 11 runs: 2 to 3 s each on 4 vCPUs (AMD EPYC), summing to 27 s.", "Its runs, timed or not, include those on the perfect crystal, and the semilocal search for the defect's structures."]}}